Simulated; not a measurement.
{"formula": "Sr3BiGaO6", "space_group": "P2_1/c", "property": "relaxed structure and formation energy", "method": {"name": "r²SCAN", "program": "dft", "known_error": "On oxides and halides in our tests, it missed measured formation enthalpies by 0.07 eV per atom and volumes by 1% on average. Its competing phases and elements may have used any of our builds. Put on one zero, their energies agreed within 0.13 meV per atom in nine of ten, but about one magnetic run in fifty ended in another state."}, "notes": ["A learned potential took the relaxation's first steps, and DFT finished it. No distortion of lower symmetry was looked for, except any that an order of spins or orbitals brings, so the crystal may be unstable against one.", "The values with spin–orbit coupling rest on a further run, with no atom moved. All the others leave it out. In our tests on four compounds of Pb, formation energies lay 0.12 eV per atom below measured enthalpies on average without the coupling, and 0.03 below with it.", "The hull is built from a list of measured and predicted phases of these elements, in the same method. Most of those were relaxed by a learned potential and then loosely by DFT, which in a few left the potential's cell as it was.", "Without spin–orbit coupling, which lowers free atoms of Tl, Pb, Bi and Po, the cohesive energy is too high.", "A label such as Sr1 counts that element's sites, in the structure's order.", "Our list of phases has no other structure of this formula, so none was compared.", "With spin–orbit coupling a gap in r²SCAN is usually too narrow, so it needn't be nearer the real one than the gap without."], "caution": "Some of these results are doubtful; see the notes after them.", "values": {"formation_energy_eV_per_atom": -2.481, "energy_above_hull_meV_per_atom": 0, "cohesive_energy_eV_per_atom": 4.99, "band_gap_eV": 2.54, "gap_is_direct": false, "least_direct_gap_eV": 3.06, "density_g_per_cm3": 6.26, "volume_Å3_per_atom": 15.38, "magnetic_order": "none", "formation_energy_with_spin_orbit_eV_per_atom": -2.45, "band_gap_with_spin_orbit_eV": 2.31, "least_direct_gap_with_spin_orbit_eV": 2.94, "dimensions_of_bonding": 3, "is_polar": false, "nearest_neighbours_Å": {"Ga–O": 1.9, "Bi–O": 2.08, "Sr–O": 2.37}, "neighbours": {"Sr1": "9 O at 2.60 to 2.81 Å", "Sr2": "9 O at 2.59 to 2.94 Å", "Sr3": "6 O at 2.37 to 2.75 Å [SrO₆ octahedron, uneven bonds, angles 71 to 109°]", "Bi": "4 O (3 at 2.08 to 2.14 and 1 at 2.94 Å) [BiO₃ trigonal pyramid; 2 more O at 3.20 to 3.26 Å]", "Ga": "6 O (5 at 1.90 to 1.95 and 1 at 2.71 Å) [GaO₅ square pyramid]", "O1": "2 Bi at 2.10 and 2.94 Å and 3 Sr (1 at 2.66, 1 at 2.70 and 1 at 2.72 Å)", "O2 and O4": "2 Ga at 1.90 to 1.91 Å (179° apart) and 4 Sr at 2.59 to 2.63 Å", "O3": "1 Ga at 1.95 Å and 5 Sr (1 at 2.37 and 4 at 2.68 to 2.73 Å)", "O5": "1 Bi at 2.08 Å, 4 Sr at 2.70 to 2.81 Å and 1 Ga at 2.71 Å", "O6": "1 Bi at 2.14 Å and 4 Sr at 2.64 to 2.94 Å"}, "shortest_distances_of_other_pairs_Å": {"Sr–Ga": 3.09, "Sr–Sr": 3.61, "Sr–Bi": 3.62, "Ga–Ga": 3.8, "Bi–Bi": 3.84}, "lowest_mixture_of_other_formulas": [{"formula": "Sr4Ga2O7", "space_group": "P2_1/c", "share_of_atoms": 0.591, "formation_energy_eV_per_atom": -2.713, "structure_is_by_analogy": true}, {"formula": "Sr2Bi2O5", "space_group": "Pnma", "share_of_atoms": 0.409, "formation_energy_eV_per_atom": -2.13, "structure_is_from": "the Materials Project"}], "energy_above_that_mixture_meV_per_atom": -7}, "structure": {"cell": {"a": 5.327, "b": 23.717, "c": 7.536, "beta": 134.71}, "sites": [["Sr", "4e", 0.233, 0.1736, 0.2284], ["Sr", "4e", 0.236, 0.1744, 0.7297], ["Sr", "4e", 0.2543, 0.5574, 0.2625], ["Bi", "4e", 0.2573, 0.559, 0.7443], ["Ga", "4e", 0.2659, 0.7395, 0.2699], ["O", "4e", 0.1542, 0.063, 0.1478], ["O", "4e", 0.2333, 0.2492, 0.9795], ["O", "4e", 0.2621, 0.6571, 0.2655], ["O", "4e", 0.2662, 0.7494, 0.5202], ["O", "4e", 0.2817, 0.6462, 0.782], ["O", "4e", 0.3297, 0.052, 0.7435]], "relaxed_in": "r²SCAN", "before_relaxation": {"source": "a guess, made by putting other elements into another crystal's structure, and relaxing or resizing it with learned potentials", "space_group": "P2_1/c", "cell": {"a": 5.336, "b": 23.867, "c": 7.555, "beta": 134.75}, "sites": [["Sr", "4e", 0.2343, 0.1743, 0.2334], ["Sr", "4e", 0.2351, 0.1753, 0.7327], ["Sr", "4e", 0.2544, 0.5579, 0.2601], ["Bi", "4e", 0.2572, 0.5597, 0.7396], ["Ga", "4e", 0.2665, 0.7386, 0.2664], ["O", "4e", 0.1574, 0.0639, 0.1524], ["O", "4e", 0.2322, 0.2488, 0.9828], ["O", "4e", 0.2629, 0.6573, 0.2629], ["O", "4e", 0.2667, 0.7494, 0.5167], ["O", "4e", 0.2913, 0.646, 0.7831], ["O", "4e", 0.3277, 0.0517, 0.746]]}}, "notes_on_the_results": {"notes": ["Through its 9 O, Sr1 shares faces with 5 Sr and 4 Ga, edges with 2 Sr and 1 Bi, and corners with 8 Sr and 2 Bi. Through its 9 O, Sr2 shares faces with 5 Sr and 4 Ga, edges with 2 Sr and 1 Bi, and corners with 9 Sr and 1 Bi. Through its 6 O, Sr3 shares edges with 6 Sr and 2 Bi, and corners with 5 Sr (Sr–O–Sr 159 to 162°), 3 Bi and 1 Ga. Through its 4 O, Bi shares edges with 4 Sr and 1 Bi, and corners with 6 Sr and 1 Ga. Through its 6 O, Ga shares faces with 8 Sr, and corners with 1 Sr, 1 Bi and 4 Ga (Ga–O–Ga 179°).", "The formation energy is relative to fcc Sr (ferromagnetic in r²SCAN, unlike the real metal; the moments lower that metal by about 8 meV per Sr atom), rhombohedral Bi, α-Ga and O₂ molecules.", "The relaxed crystal is itself among the listed phases, one built by analogy with a form of Sr₃BiMnO₆.", "No moments survive from a start with parallel spins.", "The band gap is indirect, from the zone-boundary point k = (0, 0.5, 0) to the zone-boundary point k = (0.5, 0, 0). The least direct gap lies at a point near k = (0.47, 0.24, −0.47). Here k is in the reciprocal axes of the conventional cell.", "Its band edges weren't searched for again with spin–orbit coupling, so its gap with that may be too wide.", "Without spin–orbit coupling, a wide gap in r²SCAN of an oxide of Bi is typically within about 10% of the measured edge of absorption."]}, "run_times": {"relaxation_and_ground_state": ["The learned potential PET-MAD, first guess at the structure, which DFT may not use (44 atoms): 16 s on 4 vCPUs (AMD EPYC).", "r²SCAN single point, 2 runs (44 atoms): 17 s (18 k-points, spin-polarised) and 33 s (60 k-points) on 16 vCPUs (AMD EPYC).", "r²SCAN single point (44 atoms, 12 k-points): 28 s on 4 vCPUs (AMD EPYC).", "r²SCAN relaxation (44 atoms, 18 k-points, 8 steps): 30 s on 16 vCPUs (AMD EPYC).", "r²SCAN single point with band energies, 4 runs (44 atoms, 18 k-points): from 17 s (bands at 15 k-points) to 48 s (bands at 66 k-points) on 16 vCPUs (AMD EPYC), summing to 2.0 min.", "r²SCAN+SOC single point with band energies (44 atoms, 12 k-points, bands at 14 k-points): 46 s on 16 vCPUs (AMD EPYC).", "Together these used 68 vCPU-minutes."]}}